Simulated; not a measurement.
{"formula": "NbMnRh2", "space_group": "Pmmn", "property": "magnetocrystalline anisotropy and orbital moments", "method": {"name": "r²SCAN with spin–orbit coupling, in the projected form, by second variation, summed by tetrahedra", "program": "dft", "known_error": "On 20 ferromagnetic metals in our tests, given their measured structures and orders, it had the measured easy direction for 16 and the anisotropy constant within a factor of two for 10, but another order can reverse its sign. r²SCAN has no unique form for spins that can tilt. On 60 random magnets with small cells, in the DFT code but with smearing, older PAW data and coarser k-meshes, the spin–orbit part in its multicollinear form, which we trust less, differed from the projected form's by a median of 21%, and had the other sign for 6. In the projected form, second variation came within 10% of self-consistent runs for 56 of the 58 of those that had both."}, "notes": ["The anisotropy is for 0 K, and includes the dipolar energy. We haven't tested the orbital moments against measurements.", "The remaining notes are on the crystal's structure and ground state.", "r²SCAN can give a metal moments that are too large, or that the real one lacks, and can choose the wrong order."], "caution": "The crystal's structure or ground state is in some doubt; see the notes after the results.", "structure": {"origin_choice": 2, "cell": {"a": 4.424, "b": 5.729, "c": 4.682}, "sites": [["Nb", "2a", 0.25, 0.25, 0.1866], ["Mn", "2b", 0.25, 0.75, 0.2107], ["Rh", "4e", 0.25, 0.002, 0.6905]], "relaxed_in": "r²SCAN", "starting_structure": "a calculated one from the Alexandria database"}, "values": {"anisotropy_constant_MJ_per_m3": 0.27, "anisotropy_energy_meV_per_magnetic_atom": 0.1, "easy_axis": "c", "hard_axis": "a", "direction_is_clear_of_the_k_point_error": true, "orbital_moments_μB": {"spins along c": {"Nb": -0.009, "Mn": 0.021, "Rh": 0.011}, "spins along b": {"Nb": -0.005, "Mn": 0.013, "Rh": 0.002}}}, "ground_state": {"method": "r²SCAN", "program": "dft", "energy_above_hull_meV_per_atom": 0, "magnetic_order": "antiferromagnetic"}, "notes_on_the_results": {"notes": ["In the calculated order, spins are parallel out to 4.42 Å, and opposed in all of the Mn–Mn pairs at 4.52 Å and in all at 4.68 Å. The real crystal's pattern can be another.", "Spin–orbit coupling is added to the collinear state by second variation. In r²SCAN the spin moments within atomic spheres are Nb ±0.15, Mn ±3.82, Rh ±0.09 μB.", "The easiest direction is c. Spins along b cost 0.100 meV per magnetic atom more, and along a, the hardest, 0.379. The barrier between the first two is K = 0.270 MJ/m³, to within about 0.042 from the k-points and how they are summed.", "In meV per magnetic atom, the energy along b less that along c is made of +0.131 from spin–orbit coupling in second variation with smearing, +0.020 from removing the smearing and −0.051 from the dipolar fields between the atoms (without a sample's shape). Half the change in each element's spin–orbit energy is Nb −0.100, Mn +0.007, Rh +0.218. That splits what two elements cause together equally between them, and would add up to the first part if second order were exact.", "Orbital moments are means over a site's atoms, projected on orthogonalised (Löwdin) atomic orbitals, in second variation, and positive where parallel to the atom's spin.", "The dipolar part is summed over the spin density of the run without spin–orbit coupling. It leaves out each atom's field on itself, taking an atom to be all the points that lie nearest to it. With touching spheres as the atoms, it would be −0.050 meV per magnetic atom, in place of −0.051.", "In its projected form, r²SCAN sees the spin density only along the direction that is being tested, so a tilt of the spins away from that direction has no exchange field.", "The finest k-mesh has 1,728 points. The directions' energies are summed on it by tetrahedra, which have no smearing but converge more slowly with the k-mesh. The density, the spin and orbital moments and the elements' shares have a Gaussian smearing of 0.1 eV. The PAW data and the cutoff, of 528 eV, are the defaults of the DFT code.", "The remaining notes are on the crystal's structure and ground state.", "Against the structure on which the magnetic orders were first compared, the lowest one's relaxation strains the crystal by up to 2.0% and shifts atoms by up to 0.09 Å."]}, "run_times": {"this_property": ["r²SCAN single point (16 atoms, 216 k-points, spin-polarised): 55 s on 8 vCPUs (Intel Xeon).", "NumPy and SciPy, dipolar sum over the spin density: 8 s on 8 vCPUs (Intel Xeon).", "r²SCAN single point with force-theorem magnetic anisotropy, continued from the converged state (16 atoms, 216 k-points, 1,728-point k-mesh for the non-self-consistent bands, spin-polarised): 16 min on 8 vCPUs (Intel Xeon).", "Together these used 2.3 vCPU-hours."]}}